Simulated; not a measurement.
{"formula": "Rh3Pb2Se2", "space_group": "R-3m", "property": "plasma frequency and Fermi velocity", "method": {"name": "r²SCAN", "program": "The DFT code and BoltzTraP2 26.3.1", "known_error": "In our tests on 28 metals, its plasma frequencies missed the measured ones by 13% in the median and were mostly too high, most of all in the magnets Fe and FeSn, at 1.7 and 2.6 times the measured."}, "notes": ["BoltzTraP2 interpolated the bands from 189 irreducible k-points. The sums over the Fermi surface are at 300 K, without spin–orbit coupling. The plasma frequency is Drude's, unscreened. All electrons are taken to have one mean free path λ, which isn't calculated. Correlations that make electrons heavier are left out."], "values": {"plasma_frequency_eV": 2.59, "rms_fermi_velocity_1e5_m_per_s": 3.54, "resistivity_times_mean_free_path_1e-16_ohm_m2": 26.9, "lowest_plasma_frequency_eV": 2.36, "highest_plasma_frequency_eV": 2.69, "resistivity_times_mean_free_path_along_best_axis_1e-16_ohm_m2": 24.6, "resistivity_times_mean_free_path_along_worst_axis_1e-16_ohm_m2": 33.4}, "structure": {"cell": {"a": 5.766, "c": 14.632}, "sites": [["Rh", "9d", 0.5, 0, 0.5], ["Pb", "3a", 0, 0, 0], ["Pb", "3b", 0, 0, 0.5], ["Se", "6c", 0, 0, 0.2872]], "relaxed_in": "r²SCAN", "starting_structure": "a calculated one from the Materials Project"}, "ground_state": {"method": "r²SCAN", "program": "dft", "energy_above_hull_meV_per_atom": 0, "magnetic_order": "none"}, "notes_on_the_results": {"notes": ["The plasma frequency is 2.69 eV in the ab plane and 2.36 along c, with a root mean square of 2.59. On their own k-mesh, these sums have 0.41 states per eV and atom at the Fermi level.", "The resistivity times λ is 24.6 × 10⁻¹⁶ Ω m² in the ab plane and 33.4 along c, with a harmonic mean of 26.9."]}, "run_times": {"this_property": ["r²SCAN single point with band energies, 2 runs (7 atoms, 7×7×7 k-mesh): 11 s (bands at 65 k-points) and 19 s (bands at 189 k-points) on 4 vCPUs (AMD EPYC).", "r²SCAN single point with band energies (7 atoms, 7×7×7 k-mesh, bands at 320 k-points): 13 s on 16 vCPUs (AMD EPYC).", "BoltzTraP2, band interpolation and Boltzmann transport, 2 runs (7 atoms, 4 bands): 3 s (189 irreducible k-points) and 4 s (65 irreducible k-points) on 4 vCPUs (AMD EPYC).", "Together these used 5.9 vCPU-minutes."]}}